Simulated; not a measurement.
{"formula": "K4Os2OCl10", "space_group": "I4/mmm", "property": "band gap", "method": {"name": "HSE06, without phonons or spin–orbit coupling, but for the values that name the coupling", "program": "dft", "known_error": "In our tests on 13 compounds of Ru, Rh or Os without moments, to which it gave under 2.3 eV, HSE06's gap was always wider than the measured one, by 0.35 eV on average."}, "notes": ["The change that spin–orbit coupling makes to the gap is from HSE06 made self-consistent with it.", "Coordinates of k are in the reciprocal axes of the conventional cell."], "values": {"band_gap_eV": 1.72, "gap_type": "direct", "valence_top_at": "zone-boundary point k = (0.5, 0.5, 0)", "conduction_bottom_at": "zone-boundary point k = (0.5, 0.5, 0)", "least_direct_gap_eV": 1.72, "band_gap_with_spin_orbit_eV": 1.19, "gap_type_with_spin_orbit": "indirect, but nearly direct", "least_direct_gap_with_spin_orbit_eV": 1.21}, "structure": {"cell": {"a": 7.061, "c": 16.916}, "sites": [["K", "4c", 0, 0.5, 0], ["K", "4d", 0, 0.5, 0.25], ["Os", "4e", 0, 0, 0.1063], ["O", "2a", 0, 0, 0], ["Cl", "4e", 0, 0, 0.2439], ["Cl", "16m", 0.238, 0.238, 0.114]], "relaxed_in": "r²SCAN+rVV10", "starting_structure": "a guess, made by putting other elements into another crystal's structure, and relaxing or resizing it with learned potentials"}, "ground_state": {"method": "r²SCAN+rVV10", "program": "dft", "energy_above_hull_meV_per_atom": 0, "band_gap_eV": 0.9, "band_gap_with_spin_orbit_eV": 0.61, "magnetic_order": "none"}, "run_times": {"this_property": ["HSE06 single point with band energies, 2 runs (17 atoms): 14 s (9 k-points, bands at 2 k-points) and 23 s (32 k-points, bands at 3 k-points) on 16 vCPUs (AMD EPYC).", "HSE06+SOC single point with band energies (17 atoms, 9 k-points, bands at 2 k-points): 78 s on 32 vCPUs (Intel Xeon).", "Together these used 51 vCPU-minutes."]}}